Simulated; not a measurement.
{"formula": "Ba4Cu6F19", "space_group": "I23", "property": "magnetic ground state among collinear orders", "method": {"name": "r²SCAN", "program": "dft", "known_error": "On oxides and halides that come out as metals without a U in our tests, it told rightly whether a magnet has a net moment or is an antiferromagnet in 25 of 44, and gave moments to 32 of 38 that have no magnetic order. Its competing phases and elements may have used any of our builds. Put on one zero, their energies agreed within 0.13 meV per atom in nine of ten, but about one magnetic run in fifty ended in another state."}, "notes": ["The moments are spins alone, and a site's is that within a sphere whose radius is about 0.4 of its atom's shortest bond.", "A label such as F3 counts that element's sites, in the structure's order.", "Without a U, r²SCAN can turn an insulating oxide or halide with moments into a metal.", "r²SCAN can give a metal moments that are too large, or that the real one lacks, and can choose the wrong order."], "caution": "Some of these results are doubtful; see the notes after them.", "values": {"magnetic_order": "ferromagnetic", "kind_of_order_is_decided_in_this_method": true, "net_moment_μB_per_formula_unit": 5.0, "magnetisation_T": 0.14, "site_moments_μB": {"Cu": 0.66, "F3": 0.06}, "spin_polarisation_at_fermi_level_percent": -100, "whole_band_gap_of_the_insulating_spin_eV": 4.45, "list_of_orders": [{"order": "parallel spins", "energy_meV_per_magnetic_atom": 0}, {"order": "spins opposed in none of the Cu–Cu pairs at 3.04 Å, 1/3 at 3.53 Å and all at 6.86 Å", "energy_meV_per_magnetic_atom": 7.5}, {"order": "spins opposed in 1/3 of the Cu–Cu pairs at 3.04 Å, half at 3.53 Å and half at 6.86 Å", "energy_meV_per_magnetic_atom": 14.1}, {"order": "spins opposed in 2/3 of the Cu–Cu pairs at 3.04 Å, half at 3.53 Å and half at 6.86 Å", "energy_meV_per_magnetic_atom": 18.3}, {"order": "spins opposed in all of the Cu–Cu pairs at 3.04 Å, half at 3.53 Å and none at 6.86 Å", "energy_meV_per_magnetic_atom": 19.6}]}, "structure": {"cell": {"a": 9.409}, "sites": [["Ba", "8c", 0.1654, 0.1654, 0.1654], ["Cu", "12e", 0.1614, 0.5, 0], ["F", "2a", 0, 0, 0], ["F", "12d", 0.3381, 0, 0], ["F", "24f", 0.0379, 0.3007, 0.6718]], "relaxed_in": "r²SCAN", "starting_structure": "a calculated one from the Alexandria database"}, "ground_state": {"method": "r²SCAN", "program": "dft", "energy_above_hull_meV_per_atom": 21}, "notes_on_the_results": {"notes": ["By their coarse meshes of k-points, the list's energies can be several meV off.", "The polarisation is averaged over about 0.1 eV, and is negative since it favours the minority spin.", "This is the lowest state found from 12 collinear starts. The list's distances and energies, per Cu, are from rougher runs with fewer k-points, on the structure relaxed from parallel spins. With the full k-points, and relaxed only where that promised a gain, the best other state lies 7.4 meV per Cu higher. The list leaves out further states, from +18.3 up.", "The ground state's Fermi level lies about 0.2 eV above a gap of about 0.7 eV, with 1 electron between them for every 29 atoms. It is a half-metal, with its gap in the majority spin."]}}